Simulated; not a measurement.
{"formula": "C2H12B2N2", "space_group": "P2_1/c", "property": "Bader charges", "method": {"name": "r²SCAN+rVV10, with Bader's analysis of the density", "program": "our DFT code", "known_error": "In our tests on over 100 crystals, our DFT code's and VASP's mean charges of an element differed by 0.01 e in the median, and by about 0.3 e at most, in perchlorates, where our DFT code's match a calculation with all the electrons."}, "notes": ["Sites are numbered by element in the order of the structure's list, and are given only where an element's atoms differ by 0.05 e or more.", "A Bader charge is not an oxidation state: in a salt it's usually smaller, and in an alloy it also counts how the atoms share the space.", "Our own script averages the atoms' charges, and gives any maximum of the density on a bond between two like atoms of a non-metal or metalloid to those atoms.", "The remaining notes are on the crystal's structure and ground state.", "In a crystal of molecules, the gap in r²SCAN+rVV10 was typically 35 to 45% narrower than by G₀W₀ in our tests."], "structure": {"cell": {"a": 4.498, "b": 6.703, "c": 9.601, "beta": 117.6}, "sites": [["C", "4e", 0.0547, 0.2176, 0.0474], ["H", "4e", 0.0354, 0.6413, 0.9289], ["H", "4e", 0.1766, 0.7282, 0.1934], ["H", "4e", 0.2111, 0.5187, 0.3422], ["H", "4e", 0.2697, 0.0836, 0.3033], ["H", "4e", 0.2995, 0.2472, 0.0529], ["H", "4e", 0.4117, 0.6494, 0.6346], ["B", "4e", 0.0679, 0.0458, 0.1676], ["N", "4e", 0.1723, 0.66, 0.6201]], "relaxed_in": "r²SCAN+rVV10", "starting_structure": "a measured one from the Crystallography Open Database"}, "values": {"mean_charges_e": {"C": -0.27, "H": -0.07, "B": 1.97, "N": -1.28}, "charges_of_unlike_sites_e": {"H1": 0.02, "H2": 0.43, "H3": -0.65, "H4": -0.64, "H5": 0.0, "H6": 0.42}, "mean_basin_volumes_Å3": {"C": 9.8, "H": 6.7, "B": 2.6, "N": 11.4}}, "ground_state": {"method": "r²SCAN+rVV10", "program": "our DFT code", "energy_above_hull_meV_per_atom": 205, "magnetic_order": "none"}, "notes_on_the_results": {"notes": ["The remaining notes are on the crystal's structure and ground state.", "Its volume ends 6% smaller than in the measured structure from which it began. The calculation leaves out thermal and zero-point expansion."]}, "run_times": {"this_property": ["Our DFT code, r²SCAN+rVV10 single point with Bader charges (36 atoms, 144 k-points): 15 s on 16 vCPUs (AMD EPYC)."]}}